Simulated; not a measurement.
{"formula": "Sc3CoPt", "space_group": "P-1", "property": "magnetic ground state among collinear orders", "method": {"name": "r²SCAN", "program": "dft", "known_error": "On metals of V to Ni other than oxides and halides in our tests, it told rightly whether a magnet has a net moment or is an antiferromagnet in 82 of 96, made strong magnets' net moments 14% too large on average, and gave moments to 13 of 22 that have no magnetic order. Its competing phases and elements may have used any of our builds. Put on one zero, their energies agreed within 0.13 meV per atom in nine of ten, but about one magnetic run in fifty ended in another state."}, "notes": ["The moments are spins alone, and a site's is that within a sphere whose radius is about 0.4 of its atom's shortest bond.", "A label such as Sc3 counts that element's sites, in the structure's order.", "The values with spin–orbit coupling rest on a further run, with no atom moved and the spins started along c. All the others leave it out.", "r²SCAN puts the magnetic metals Cr, Fe and Co too low in energy beside many of their compounds, so one that has been made can seem unstable, most of all where that element is among its competing phases.", "Plain r²SCAN's moments in the antiferromagnetic metals that we tested were about right where the measured ones are large, but 1 to 2 μB too high where those are about 2 μB or less. Plain r²SCAN also gives moments, small or large, to many metals that have no magnetic order."], "caution": "Some of these results are doubtful; see the notes after them.", "structure": {"cell": {"a": 7.143, "b": 7.229, "c": 7.863, "alpha": 88.89, "beta": 64.97, "gamma": 87.66}, "sites": [["Sc", "2i", 0.0682, 0.2852, 0.3856], ["Sc", "2i", 0.2063, 0.3825, 0.7188], ["Sc", "2i", 0.2156, 0.021, 0.9727], ["Sc", "2i", 0.2757, 0.5544, 0.0384], ["Sc", "2i", 0.3183, 0.9017, 0.2928], ["Sc", "2i", 0.4138, 0.7714, 0.6336], ["Co", "2i", 0.0247, 0.6802, 0.9002], ["Co", "2i", 0.4478, 0.1961, 0.087], ["Pt", "2i", 0.1048, 0.0377, 0.6651], ["Pt", "2i", 0.3782, 0.5397, 0.3397]], "relaxed_in": "r²SCAN", "starting_structure": "a calculated one from the Alexandria database"}, "values": {"magnetic_order": "antiferromagnetic", "kind_of_order_is_decided_in_this_method": true, "net_moment_μB_per_formula_unit": 0.0, "site_moments_μB": {"Sc3": [0.15, -0.15], "Sc4": [0.08, -0.08], "Sc5": [0.11, -0.11], "Sc2": [0.12, -0.12], "Sc1": [0.13, -0.13], "Sc6": [0.04, -0.04], "Co1": [0.91, -0.91], "Co2": [0.98, -0.98]}, "with_spin_orbit": {"sizes_of_spin_moments_μB": {"Sc": {"from": 0.03, "to": 0.15}, "Co": 0.94}}, "without_it_on_the_same_k_points": {"sizes_of_spin_moments_μB": {"Sc": {"from": 0.04, "to": 0.15}, "Co": 0.94}}, "list_of_orders": [{"order": "the ground state's order (spins opposed in none of the Co–Co pairs at 2.98 Å, half at 3.69 Å, half at 6.83 Å, all at 7.13 Å, none at 7.16 Å and half at 7.19 Å)", "energy_meV_per_magnetic_atom": -16.5}, {"order": "spins opposed in none of the Co–Co pairs at 2.98 Å, half at 3.69 Å, half at 6.83 Å, all at 7.13 Å, all at 7.16 Å and half at 7.19 Å", "energy_meV_per_magnetic_atom": -12.6}, {"order": "spins opposed in none of the Co–Co pairs at 2.98 Å, all at 3.69 Å, none at 6.83 Å, none at 7.13 Å, all at 7.16 Å and none at 7.19 Å (0.7 μB on Co)", "energy_meV_per_magnetic_atom": -10.4}, {"order": "spins opposed in all of the Co–Co pairs at 2.98 Å, none at 3.69 Å, all at 6.83 Å, none at 7.13 Å, all at 7.16 Å and none at 7.19 Å (0.7 μB on Co)", "energy_meV_per_magnetic_atom": -6.7}, {"order": "parallel spins on Co (0.6 μB on Co)", "energy_meV_per_magnetic_atom": 0}]}, "ground_state": {"method": "r²SCAN", "program": "dft", "energy_above_hull_meV_per_atom": 115}, "notes_on_the_results": {"notes": ["By their coarse meshes of k-points, the list's energies can be several meV off.", "The crystal's relaxation began in space group P2_1/c with 20 atoms in the primitive cell, and didn't keep that symmetry.", "Spins are parallel out to 3.42 Å, and opposed in all of the Co1–Co2 pairs at 3.95 Å and in all of the Co2–Co2 pairs at 4.57 Å. The spins form (110) layers 1.7 to 3.2 Å apart, two up and two down.", "This is the lowest state found from 14 collinear starts. The list's distances and energies, per Co, are from rougher runs with fewer k-points, on the structure relaxed from parallel spins. With the two compared states relaxed and with the full k-points, this state lies 29 meV per Co below the state whose large Co spins are parallel. The list leaves out further states, from −5.4 up."]}}